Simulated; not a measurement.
{"molecule": "Ir(allyl)", "what": "How (allyl)iridium ionises, takes up an electron and breaks into ions, in the gas", "formula": "C3H5Ir", "ligands": {"allyl": "allyl"}, "about": "Each species is calculated as one molecule in vacuum, in its lowest form found. Molecules are chosen to fill series, and some have never been made.", "series": ["The ions of M(allyl), in the gas", "The ions of IrX, in the gas", "The ions of Ir(allyl)ₙ, in the gas", "The ions of Ir(allyl)(CO)ₙ, in the gas", "Ions by the loss of allyl from M(allyl), in the gas", "Ions by the loss of X from IrX, in the gas", "Ions by the loss of allyl from Ir(allyl)ₙ, in the gas", "Ions by the loss of allyl from Ir(allyl)(CO)ₙ, in the gas"], "method": {"program": "PySCF 2.15.1, with density fitting. Our own code converges most of its orbitals, by direct minimisation, moves the atoms, and does some of its sums in a faster order.", "structures": "Relaxed in ωB97X-D3(BJ) and def2-TZVP (def2-SVP on C and H past 12 atoms), with core potentials beyond Kr, and with diffuse s and p functions for an anion. Differences of its forces gave the harmonic vibrations. Hirshfeld's charges and spins rest on spherical, spin-restricted Hartree–Fock atoms in their ground configurations, with fractional fillings.", "search": "A neutral's shapes, conformers and spins were searched with the learned potential OrbMol-v2, and then with DFT. Each ion was relaxed in its likely spins, first in def2-SVP, from the neutral's structure, from forms that the potential proposed and, with up to 8 atoms, from stretched and bent ones. It's the lowest form that any start reached, even if its bonds changed. Other isomers weren't searched for, and may lie lower.", "energies": "Differences of single points on those structures, with all electrons and scalar relativity (X2C), in x2c-TZVPPall with diffuse s, p and d functions (on H, x2c-TZVPall with a diffuse s). Each electronic state is the lowest found in ωB97X-D3(BJ), and the other methods start from it. Open shells are unrestricted, and so is a singlet where that was found to lower it. The main method is ωB97M-V, whose VV10 term is added after convergence, and B2GP-PLYP is a double hybrid. Each species has the spin that is lowest in ωB97M-V, unless all three other functionals put another lower. PBE0, and r²SCAN more so, tend to spread a hole or an extra electron too widely, which makes such ions too stable. An anion counts only if it holds its electron, in ωB97M-V and at its own structure, since the energy of one that doesn't depends on the basis.", "CCSD(T)": "On BHandHLYP's determinant of the same state, in x2c-QZVPPall with diffuse s to f functions (on H, x2c-TZVPPall with diffuse s and p). The empty orbitals are cut to the natural ones with fillings over about 10⁻⁴, and MP2 adds the rest. The valence is correlated, with the outer core of groups 1 to 12 and the filled d shell of groups 13 and 14. It isn't extrapolated to a complete basis.", "shared_terms": "Every method's value includes the same spin–orbit shift, from two-component X2C with Boettger's screening, in a split-valence basis, with 30% exact and 70% non-collinear Slater exchange, whose spin part is scaled where a transition metal's spin would otherwise change. In tests that scaling itself lowered a state by up to 0.14 eV (2% of an ionisation energy), and which states had it isn't recorded. The shift can also miss much of a degenerate level's lowering, which matters most in small radicals of heavy metals. Adiabatic values and thresholds are for 0 K, with the same unscaled zero-point energies. Vertical ones have none. An affinity is positive where the anion lies below the neutral.", "neutrals_whose_search_was_refined_in_PBE0-D3(BJ)_in_dft": ["Ir(allyl)", "allyl"]}, "checks_against_measurements": ["On 24 measured vertical ionisation energies of transition metals' compounds (d⁰ and d¹⁰ halides and oxides, metallocenes and two carbonyls), ωB97M-V is off by a mean of 0.22 eV (2.3%), which passes the limit of 5% that was set beforehand, as do its trends. It had no case like this one, so this counts as unchecked.", "On 23 measured adiabatic ionisation energies of transition metals' compounds (small oxides, carbonyls, Cp compounds and three monofluorides), ωB97M-V is off by a mean of 0.22 eV (2.9%), which passes the limit of 5% that was set beforehand, as do its trends. It had no case like this one, so this counts as unchecked.", "On 36 measured adiabatic electron affinities of transition metals' compounds (mostly oxides and carbonyls, with only two halides), ωB97M-V is off by a mean of 0.20 eV (9.8%), which passes the limit of 12% that was set beforehand, as do its trends. It had no case like this one, so this counts as unchecked.", "On 14 measured vertical detachment energies (two thirds of them of metal halides' closed-shell anions), ωB97M-V is off by a mean of 0.13 eV (2.7%), but that is too few to judge. It gave no value for 1 more. Its mean signed error is -2.0%, and its largest is 0.22 eV. Its differences between related molecules are 17% off, and 5 of the 5 that are clearly not zero have the right sign. The other methods' mean errors are PBE0-D3(BJ) 11.1% on 14, r²SCAN-D4 15.0% on 14, B2GP-PLYP-D3(BJ) 5.4% on 14, CCSD(T) 1.2% on 14.", "On 16 measured thresholds of dissociative ionisation (of halomethanes, three hydrides and three carbonyls), ωB97M-V is off by a mean of 0.25 eV (2.1%), which passes the limit of 3% that was set beforehand, as do its trends. It had no case like this one, so this counts as unchecked.", "Vertical affinities and the other thresholds have no check of their own."], "check_of_the_search": "120 of these molecules, of up to 25 atoms, were drawn at random and calculated again from other starts, with twice the search. Of 63 main-group ones, 59 kept their ionisation energies and adiabatic affinity within 0.05 eV (about 0.5% of an ionisation energy), and in 1 a value changed by over 0.2 eV or only one search found the ion. Of 57 with a transition metal, 54 kept their ionisation energies and adiabatic affinity within 0.05 eV (about 0.5% of an ionisation energy), and in none a value changed by over 0.2 eV or only one search found the ion.", "check_in_a_second_code": "Psi4 1.11 repeated ωB97M-V's single points for 56 small molecules drawn at random, from its own first guess and with no search for the electronic state. Of 99 adiabatic ionisation energies and affinities, 88 agree within 0.02 eV (about 0.2% of an ionisation energy, or 1% of an affinity), and 9 differ by over 0.1 eV. In 8 of those Psi4's total energies are the higher, as they would be if it stopped in a higher state. The median difference is 0.3 meV. ", "doubts": ["Some of these results are doubtful; see the notes after them."], "ionisation": {"vertical_ionisation_energy": {"eV": {"ωB97M-V": 6.92, "PBE0-D3(BJ)": 6.96, "r²SCAN-D4": 7.02, "B2GP-PLYP-D3(BJ)": 7.15, "CCSD(T)": 7.17}, "agreement": "They agree on its sign, and span 0.25 eV (4% of ωB97M-V's).", "of_which_eV": {"spin–orbit": -0.2}}, "adiabatic_ionisation_energy": {"eV": {"ωB97M-V": 6.85, "PBE0-D3(BJ)": 6.94, "r²SCAN-D4": 7.0, "B2GP-PLYP-D3(BJ)": 7.11, "CCSD(T)": 7.12}, "agreement": "They agree on its sign, and span 0.27 eV (4% of ωB97M-V's).", "of_which_eV": {"zero-point": 0.02, "spin–orbit": -0.2}}, "the_ion's_relaxation_from_the_neutral's_structure_in_ωB97M-V_eV": -0.09, "the_orbital_that_is_emptied_in_ωB97M-V": {"percent_on": {"Ir 5d": 82, "Ir 6s": 13}, "rms_radius_Å": 1.3, "without_that_electron_it_is_a": "doublet"}}, "attachment": {"vertical_electron_affinity": {"eV": {"ωB97M-V": 0.6, "PBE0-D3(BJ)": 0.7, "r²SCAN-D4": 0.79, "B2GP-PLYP-D3(BJ)": 0.67, "CCSD(T)": 0.73}, "agreement": "They agree on its sign, and span 0.19 eV (32% of ωB97M-V's).", "of_which_eV": {"spin–orbit": 0.05}}, "adiabatic_electron_affinity": {"eV": {"ωB97M-V": 0.65, "PBE0-D3(BJ)": 0.75, "r²SCAN-D4": 0.85, "B2GP-PLYP-D3(BJ)": 0.73, "CCSD(T)": 0.8}, "agreement": "They agree on its sign, and span 0.20 eV (31% of ωB97M-V's).", "of_which_eV": {"zero-point": 0.04, "spin–orbit": 0.05}}, "anion's_vertical_detachment_energy": {"eV": {"ωB97M-V": 0.63, "PBE0-D3(BJ)": 0.74, "r²SCAN-D4": 0.84, "B2GP-PLYP-D3(BJ)": 0.71, "CCSD(T)": 0.78}, "agreement": "They agree on its sign, and span 0.21 eV (33% of ωB97M-V's).", "of_which_eV": {"spin–orbit": 0.05}}, "the_ion's_relaxation_from_the_neutral's_structure_in_ωB97M-V_eV": -0.02, "the_extra_electron's_orbital_in_the_relaxed_anion_in_ωB97M-V": {"percent_on": {"Ir 6s": 52, "Ir 5d": 10, "C 2p": 8, "beyond the free atoms' filled and partly filled shells": 28}, "rms_radius_Å": 2.4, "without_that_electron_it_is_a": "singlet"}}, "breaking": {"a_threshold_is": "The least energy that an electron has to bring, for two parts at rest in their lowest forms. An ion can appear later than that, since no barrier or rate of breaking is calculated, and attachment happens only at the molecule's resonances, which aren't calculated either. A negative threshold means that the step gives out energy. To break a bond into neutrals or an ion pair, an electron usually has to excite the molecule first, which can take several eV more than the energy given. Only the breaks that are listed were calculated, and another, such as one within a ligand or the loss of H2 or HX, may need less.", "breaks": [{"parts": [{"species": "Ir", "name": "iridium atom", "spins": {"Ir": "quartet", "Ir⁺": "quintet", "Ir⁻": "triplet"}, "in_ωB97M-V_eV": {"adiabatic ionisation energy": 8.86, "adiabatic electron affinity": 1.39}}, {"species": "allyl", "name": "allyl radical", "spins": {"allyl": "doublet", "allyl⁺": "singlet", "allyl⁻": "singlet"}, "in_ωB97M-V_eV": {"adiabatic ionisation energy": 8.01, "adiabatic electron affinity": 0.49}}], "thresholds": [{"bond dissociation energy at 0 K": "Ir(allyl) → Ir + allyl", "eV": {"ωB97M-V": 2.91, "PBE0-D3(BJ)": 3.0, "r²SCAN-D4": 3.08, "B2GP-PLYP-D3(BJ)": 3.36, "CCSD(T)": 3.27}, "agreement": "They agree on its sign, and span 0.45 eV (15% of ωB97M-V's).", "of_which_eV": {"zero-point": -0.12, "spin–orbit": -0.53}}, {"dissociative ionisation": "e⁻ + Ir(allyl) → Ir⁺ + allyl + 2 e⁻", "eV": {"ωB97M-V": 11.77, "PBE0-D3(BJ)": 11.86, "r²SCAN-D4": 11.92, "B2GP-PLYP-D3(BJ)": 12.17, "CCSD(T)": 11.94}, "agreement": "They agree on its sign, and span 0.40 eV (3% of ωB97M-V's).", "of_which_eV": {"zero-point": -0.12, "spin–orbit": -0.47}, "dissociation_energy_of_Ir(allyl)⁺_into_these_in_ωB97M-V_eV": 4.92}, {"dissociative ionisation": "e⁻ + Ir(allyl) → Ir + allyl⁺ + 2 e⁻", "eV": {"ωB97M-V": 10.92, "PBE0-D3(BJ)": 11.19, "r²SCAN-D4": 11.38, "B2GP-PLYP-D3(BJ)": 11.33, "CCSD(T)": 11.36}, "agreement": "They agree on its sign, and span 0.46 eV (4% of ωB97M-V's).", "of_which_eV": {"zero-point": -0.06, "spin–orbit": -0.53}, "dissociation_energy_of_Ir(allyl)⁺_into_these_in_ωB97M-V_eV": 4.07}, {"dissociative attachment": "e⁻ + Ir(allyl) → Ir⁻ + allyl", "eV": {"ωB97M-V": 1.52, "PBE0-D3(BJ)": 1.59, "r²SCAN-D4": 1.48, "B2GP-PLYP-D3(BJ)": 1.86, "CCSD(T)": 1.62}, "agreement": "They agree on its sign, and span 0.38 eV (25% of ωB97M-V's).", "of_which_eV": {"zero-point": -0.12, "spin–orbit": -0.31}, "dissociation_energy_of_Ir(allyl)⁻_into_these_in_ωB97M-V_eV": 2.17}, {"dissociative attachment": "e⁻ + Ir(allyl) → Ir + allyl⁻", "eV": {"ωB97M-V": 2.43, "PBE0-D3(BJ)": 2.6, "r²SCAN-D4": 2.74, "B2GP-PLYP-D3(BJ)": 2.89, "CCSD(T)": 2.8}, "agreement": "They agree on its sign, and span 0.46 eV (19% of ωB97M-V's).", "of_which_eV": {"zero-point": -0.2, "spin–orbit": -0.53}, "dissociation_energy_of_Ir(allyl)⁻_into_these_in_ωB97M-V_eV": 3.08}, {"ion pair": "e⁻ + Ir(allyl) → Ir⁻ + allyl⁺ + e⁻", "eV": {"ωB97M-V": 9.53, "PBE0-D3(BJ)": 9.78, "r²SCAN-D4": 9.79, "B2GP-PLYP-D3(BJ)": 9.83, "CCSD(T)": 9.71}, "agreement": "They agree on its sign, and span 0.30 eV (3% of ωB97M-V's).", "of_which_eV": {"zero-point": -0.06, "spin–orbit": -0.31}}]}], "notes": ["In ωB97M-V the lowest dissociative ionisation here is e⁻ + Ir(allyl) → Ir + allyl⁺ + 2 e⁻, at 10.92 eV. It's the lowest in the other methods too.", "In ωB97M-V the lowest dissociative attachment here is e⁻ + Ir(allyl) → Ir⁻ + allyl, at 1.52 eV. It's the lowest in the other methods too."]}, "structures": [{"species": "Ir(allyl)", "spin": "singlet", "in_ωB97X-D3(BJ)": {"parts": [{"part": "Ir", "count": 1, "Hirshfeld_charge_e": 0.1}, {"part": "allyl", "count": 1, "distances_Å": {"Ir–C": [2.011, 2.032, 2.032]}, "Hirshfeld_charge_e": -0.1}], "zero_point_energy_eV": 1.931, "atoms_Å": "Ir 0.000 0.000 0.000; C -0.928 1.297 -1.259; C 0.477 1.605 -1.113; C 1.336 0.493 -1.449; H -1.291 0.815 -2.166; H -1.636 1.998 -0.820; H 0.838 2.512 -0.640; H 2.383 0.571 -1.158; H 1.177 -0.062 -2.373"}}, {"species": "Ir(allyl)⁺", "spin": "doublet", "⟨S²⟩_in_ωB97M-V": 0.75, "spins_relaxed": ["doublet", "quartet"], "starts_relaxed": {"by the learned potential": 22, "by DFT": 3}, "in_ωB97X-D3(BJ)": {"parts": [{"part": "Ir", "count": 1, "Hirshfeld_charge_e": 0.61, "Hirshfeld_spin": 1.0}, {"part": "allyl", "count": 1, "distances_Å": {"Ir–C": [2.069, 2.077, 2.077]}, "Hirshfeld_charge_e": 0.4, "Hirshfeld_spin": 0.01}], "zero_point_energy_eV": 1.951, "atoms_Å": "Ir 0.000 0.000 0.000; C 0.660 0.350 -1.938; C 0.022 1.515 -1.409; C 0.574 1.988 -0.178; H 1.747 0.277 -1.916; H 0.175 -0.205 -2.734; H -0.950 1.846 -1.765; H 0.022 2.718 0.405; H 1.656 2.014 -0.050"}}, {"species": "Ir(allyl)⁻", "spin": "doublet", "⟨S²⟩_in_ωB97M-V": 0.76, "spins_relaxed": ["doublet", "quartet"], "starts_relaxed": {"by the learned potential": 28, "by DFT": 4}, "in_ωB97X-D3(BJ)": {"parts": [{"part": "Ir", "count": 1, "Hirshfeld_charge_e": -0.51, "Hirshfeld_spin": 0.89}, {"part": "allyl", "count": 1, "distances_Å": {"Ir–C": [2.044, 2.045, 2.049]}, "Hirshfeld_charge_e": -0.49, "Hirshfeld_spin": 0.11}], "zero_point_energy_eV": 1.89, "atoms_Å": "Ir 0.000 0.000 0.000; C 1.032 0.602 1.659; C 1.809 0.842 0.465; C 1.987 -0.356 -0.323; H 0.666 1.481 2.195; H 1.296 -0.224 2.324; H 2.056 1.836 0.103; H 2.342 -1.274 0.153; H 2.368 -0.227 -1.338"}}], "notes_on_the_results": {"doubts": ["ωB97M-V is 0.44 eV from CCSD(T) for e⁻ + Ir(allyl) → Ir + allyl⁺ + 2 e⁻ (and over 0.35 eV for 2 more thresholds), so the main value is unsure.", "CCSD(T) is unsure, since its triples move it by 0.81 eV for e⁻ + Ir(allyl) → Ir⁺ + allyl + 2 e⁻ (and over 0.6 eV for 2 more thresholds).", "The spin–orbit shift, which is only rough for a transition metal's ions, is 0.53 eV for e⁻ + Ir(allyl) → Ir + allyl⁺ + 2 e⁻ (and over 0.3 eV for 5 more thresholds).", "The methods disagree on the spin of Ir⁺: the triplet is lower in ωB97M-V, by up to 0.13 eV. The relaxed Ir⁺ is taken as the quintet in every method."]}, "run_times": ["ωB97X-D3(BJ) relaxations of a neutral species, with its vibrations, and its single points in four functionals and with spin–orbit coupling, and its ions at that structure, its Hartree–Fock orbitals and its dipole in small fields, in PySCF, 3 runs (1 to 9 atoms): 168 to 764 s each on 4 vCPUs (AMD EPYC).", "CCSD(T) in a quadruple-zeta basis, in PySCF, 6 runs (9 atoms): 155 to 751 s each on 16 vCPUs (AMD EPYC, Intel Xeon).", "search over the ions' shapes, conformers and spins, with the learned potential OrbMol-v2, 2 runs (8 to 9 atoms): 38 to 42 s each on 4 vCPUs (AMD EPYC).", "ωB97X-D3(BJ) relaxations of a cation, with its vibrations, and its single points in four functionals and with spin–orbit coupling, in PySCF, 3 runs (1 to 9 atoms): 110 to 554 s each on 4 vCPUs (AMD EPYC).", "ωB97X-D3(BJ) relaxations of an anion, with its vibrations, and its single points in four functionals and with spin–orbit coupling, in PySCF, 3 runs (1 to 9 atoms): 156 to 911 s each on 4 vCPUs (AMD EPYC, Intel Xeon).", "CCSD(T) in a quadruple-zeta basis, in PySCF, 6 runs (1 to 8 atoms): 22 to 119 s each on 4 vCPUs (AMD EPYC)."]}